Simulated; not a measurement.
{"material": "amorphous Hf₇₅Si₂₅ oxynitride with 16% N", "nominal_atomic_percent": {"Hf": 26.3, "N": 10.39, "O": 54.55, "Si": 8.77}, "how_its_cells_were_made": "The learned potential PET-MAD-S 1.6 cooled 6 melts of about 98 atoms (starting temperature 4400 to 4500 K) at 96 to 99 K/ps, with its pressure corrected to DFT's, to 45% of their starting temperature, and then to 300 K in a few ps. VASP, in r²SCAN+rVV10 without spin, then relaxed each glass's atoms and volume at 0 K. Springs kept the hot anions from pairing. So fast a quench leaves more disorder than a real glass has, and the composition may really crystallise or unmix.", "cell": "Number 4 of 6. One cell's values scatter about the glass's.", "atoms_in_the_cell": {"Hf": 26, "N": 10, "O": 53, "Si": 8}, "structure": {"method": "A learned potential's quench, last relaxed in r²SCAN+rVV10 by our DFT code.", "cubic_cell_side_angstrom": 10.646, "positions_angstrom": {"Hf": [[4.8, 0.95, 5.36], [9.76, 0.3, 0.97], [5.82, 10.26, 0.24], [9.86, 3.12, 3.74], [5.44, 7.02, 0.08], [2.73, 5.99, 8.02], [1.72, 0.24, 5.68], [9.52, 6.21, 2.89], [10.47, 8.76, 8.2], [7.49, 9.38, 2.71], [2.78, 2.11, 9.75], [5.15, 2.21, 1.85], [1.96, 1.8, 2.54], [2.14, 7.76, 3.3], [0.65, 6.78, 10.49], [3.18, 9.61, 8.21], [2.44, 9.63, 0.49], [4.79, 8.25, 5.85], [1.83, 3.31, 6.16], [9.96, 8.94, 4.49], [0.16, 6.14, 6.0], [10.37, 3.57, 0.42], [10.2, 1.35, 8.65], [8.52, 3.91, 6.54], [2.78, 4.8, 1.37], [8.45, 0.59, 6.08]], "N": [[4.3, 4.37, 5.05], [2.11, 5.45, 6.01], [8.92, 4.25, 2.13], [3.93, 0.9, 0.65], [5.15, 5.71, 8.82], [5.85, 0.21, 2.26], [3.8, 10.02, 6.31], [1.17, 2.63, 4.29], [3.69, 7.25, 4.6], [0.33, 7.08, 4.04]], "O": [[7.9, 9.92, 4.73], [1.5, 7.9, 1.33], [3.29, 3.81, 8.17], [9.51, 9.8, 2.66], [1.67, 8.43, 9.55], [2.13, 0.25, 9.49], [10.34, 10.25, 9.85], [5.32, 9.56, 4.28], [1.42, 9.42, 4.24], [6.62, 0.56, 9.33], [9.86, 7.98, 6.35], [6.22, 4.57, 2.9], [5.67, 2.3, 3.98], [3.52, 3.2, 2.48], [6.32, 1.05, 6.73], [4.24, 3.57, 10.48], [9.48, 4.98, 4.69], [6.75, 2.98, 0.97], [0.81, 2.82, 9.34], [4.42, 8.89, 10.03], [8.66, 2.28, 4.98], [1.76, 2.96, 0.84], [7.83, 5.34, 7.71], [9.26, 10.31, 7.65], [7.15, 5.65, 0.62], [9.29, 7.06, 1.05], [3.45, 0.61, 3.62], [3.59, 9.04, 2.2], [6.91, 4.16, 5.45], [8.7, 2.2, 7.57], [3.61, 7.7, 7.54], [10.57, 4.18, 6.73], [9.52, 5.13, 10.04], [1.4, 9.63, 7.22], [6.29, 8.38, 1.25], [4.23, 1.05, 8.44], [0.69, 5.28, 1.38], [10.31, 0.14, 5.33], [2.25, 5.63, 10.01], [4.24, 6.12, 1.22], [9.58, 7.51, 9.44], [5.91, 3.06, 8.43], [6.29, 7.4, 6.89], [10.4, 2.05, 2.09], [8.3, 7.63, 3.53], [0.98, 1.64, 7.08], [2.48, 5.58, 3.23], [7.21, 7.14, 9.42], [3.2, 1.84, 5.89], [1.24, 0.11, 1.56], [9.31, 1.95, 10.41], [7.86, 10.32, 0.88], [0.84, 6.67, 7.95]], "Si": [[3.29, 5.59, 4.71], [7.29, 4.33, 1.67], [4.5, 10.13, 2.97], [5.81, 1.43, 8.27], [6.61, 6.34, 8.05], [5.75, 3.94, 4.38], [8.53, 6.46, 10.34], [4.76, 4.08, 8.99]]}}, "density": {"method": "The volume that VASP's r²SCAN+rVV10 gave after the learned potential's quench.", "known_error": "It was 4% from the measured density (root mean square) in 45 oxide glasses and dense films.", "g_per_cm3": 8.06}, "thermal_conductivity": {"method": "Calculated by the harmonic theory of Allen and Feldman, in r²SCAN+rVV10 without spin, by our plane-wave PAW DFT code. That relaxed the cell's atoms again at its volume, to 0.003 eV/Å, and found its force constants by perturbation theory, at 500 eV and Γ. They were interpolated to 4×4×4 wavevectors, with the long-ranged forces of the Born charges. A mode's diffusivity sums its couplings to the others by the heat flux, and we gave that sum's delta function a Gaussian's standard deviation of 1.3 meV, which is four spacings of the lower half of the modes. The modes have Bose–Einstein statistics, and the structure is frozen at every temperature. Anharmonicity, the long free paths of sound waves, any electrons' heat and a film's interfaces are left out.", "known_error": "It usually reads low, and it failed its check on films. For about 55 bulk oxide glasses at room temperature, it gave a median 0.8 of the measured value, and 0.65 to 1.1 for eight in ten. About a quarter of those were measured as diffusivities, which we multiplied by our own heat capacities. For 19 oxide and nitride films the median was 0.8 too, but that range was 0.5 to 1.6, and it predicted the changes between one laboratory's films no better than assuming none. In–Zn and In–Ga–Zn oxides read 0.45 to 0.75, and no oxide of Hf or Zr could be checked. Other temperatures are nearly unchecked, and the cold values can be much lower still, as Si₃N₄'s was at 100 K.", "at_300_k_w_per_m_k": 0.719, "along_x_y_and_z_at_300_k_w_per_m_k": [0.686, 0.718, 0.753], "by_temperature_w_per_m_k": {"100 K": 0.345, "150 K": 0.477, "200 K": 0.581, "250 K": 0.66, "300 K": 0.719, "400 K": 0.796, "500 K": 0.84, "600 K": 0.868}}, "dielectric_response": {"method": "Perturbation theory in r²SCAN+rVV10 by our DFT code, on a shifted 2×2×2 mesh, with the ions' part from the harmonic modes at Γ. One soft mode can dominate that part in a cell.", "known_error": "These weren't themselves checked against measurements. In 356 oxide cells both constants were a median 2% above those of a method in VASP, whose static constant erred by about 25% against measured oxides. That one was 1.6 to 1.8 times too high for five of nine films with much La or Zr, and only 0.4 to 0.6 of the four highest measured constants, those of Nb₂O₅, SrTa₂O₆, LaLuO₃ and a bismuth borate.", "electronic_dielectric_constant": 4.27, "static_dielectric_constant": 15.6, "mean_born_charges_e": {"Hf": 4.77, "N": -2.75, "O": -2.35, "Si": 3.54}}, "run_times": ["r²SCAN+rVV10 relaxation, perturbation theory with a field and Allen–Feldman sums in our DFT code (97 atoms): 666 s on 16 vCPUs (AMD EPYC)."]}